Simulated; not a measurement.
{"series": "dissociative adsorption, as the reaction changes (crystal: GaN; face: (10-10); cover of the other sites: none; at two bonded surface atoms (bare Ga and bare N))", "what_changes": "the reaction", "about": "These values are gathered from the members' own records, and the series may have further members that aren't given here. A pair of members is compared in the methods that have both. The methods disagree on it if two put it in opposite orders, each by more than any stated margin, and it's otherwise too close to tell if one is within that margin. Signs are counted likewise. A percentage is null where the mean size is within the margin. Agreement between methods doesn't show that they're right.", "quantities": [{"quantity": "the barrier from the lowest earlier minimum on the surface to the saddle, in eV"}, {"quantity": "the largest rise on the whole way from the reactants to the products, any desorption included, in eV"}, {"quantity": "the saddle's energy from the gas, in eV"}, {"quantity": "the reaction energy, in eV", "methods_and_checks": ["Plane-wave PAW DFT on slabs in the DFT code, with no zero-point terms. A learned potential proposed the structures, r²SCAN+rVV10 converged them, and any other method is a single point on those. This sort of step missed our check against measurements. Against 3 measured activation energies of hydrides' and HCl's sticking on Si(001) and Ge(001), with zero-point terms added and the lowest of our mechanisms for each, r²SCAN+rVV10 was off by 0.33 eV on average (98% of their mean size), and too low in each. On the same structures the error was 0.26 eV (77%) in HSE06-D3(BJ), 0.21 eV (62%) in rev-vdW-DF2, 0.19 eV (57%) in RPBE. An apparent activation energy of sticking is only a rough measure of the saddle's energy from the gas. RPBE has no dispersion term, so can put a state that dispersion binds, as it does a large adsorbed molecule, far too high. The methods' agreement is therefore also counted without it."], "members": [{"member": "Al(CH₃)₃(g) → Al(CH₃)₂* + CH₃*", "r²SCAN+rVV10": -2.9, "HSE06-D3(BJ)": -3.05, "rev-vdW-DF2": -2.61, "RPBE": -1.53, "ωB97M-V": -3.02}, {"member": "AlCl₃(g) → AlCl₂* + Cl*", "note": "Its own record lists a doubt. In its lowest product a fragment is also bonded to a further atom of the surface, and other members may have missed such a form. Its reaction energy is for the product in which AlCl₂ goes to the N atom and Cl to the Ga atom, and its other values are for a path on which AlCl₂ goes to the Ga atom and Cl to the N atom.", "r²SCAN+rVV10": -3.56, "HSE06-D3(BJ)": -3.86, "rev-vdW-DF2": -3.21, "RPBE": -2.11}, {"member": "AsH₃(g) → AsH₂* + H*", "note": "Its own record lists a doubt.", "r²SCAN+rVV10": -2.55, "HSE06-D3(BJ)": -2.75, "rev-vdW-DF2": -2.36, "RPBE": -1.9, "ωB97M-V": -2.62}, {"member": "B(C₂H₅)₃(g) → B(C₂H₅)₂* + C₂H₅*", "r²SCAN+rVV10": -2.73, "HSE06-D3(BJ)": -2.9, "rev-vdW-DF2": -2.46, "RPBE": -0.93, "ωB97M-V": -2.93}, {"member": "CBr₄(g) → CBr₃* + Br*", "note": "Its own record says why its value may be off, so it's left out here."}, {"member": "C₃H₈(g) → CH(CH₃)₂* + H*", "r²SCAN+rVV10": -1.76, "HSE06-D3(BJ)": -1.87, "rev-vdW-DF2": -1.59, "RPBE": -0.84, "ωB97M-V": -1.87}, {"member": "Ga(CH₃)₃(g) → Ga(CH₃)₂* + CH₃*", "r²SCAN+rVV10": -2.57, "HSE06-D3(BJ)": -2.71, "rev-vdW-DF2": -2.28, "RPBE": -1.19, "ωB97M-V": -2.65}, {"member": "GeH₄(g) → GeH₃* + H*", "note": "Its reaction energy is for the product in which GeH₃ goes to the Ga atom and H to the N atom, and its other values are for a path on which GeH₃ goes to the N atom and H to the Ga atom.", "r²SCAN+rVV10": -2.35, "HSE06-D3(BJ)": -2.53, "rev-vdW-DF2": -2.18, "RPBE": -1.74, "ωB97M-V": -2.41}, {"member": "H₂O(g) → OH* + H*", "note": "Its own record lists a doubt.", "r²SCAN+rVV10": -2.51, "HSE06-D3(BJ)": -2.48, "rev-vdW-DF2": -2.27, "RPBE": -1.92, "ωB97M-V": -2.53}, {"member": "In(CH₃)₃(g) → In(CH₃)₂* + CH₃*", "note": "In its lowest product a fragment is also bonded to a further atom of the surface, and other members may have missed such a form.", "r²SCAN+rVV10": -2.78, "HSE06-D3(BJ)": -2.86, "rev-vdW-DF2": -2.41, "RPBE": -1.21, "ωB97M-V": -2.84}, {"member": "Mg(C₅H₅)₂(g) → MgC₅H₅* + C₅H₅*", "note": "Its own record lists a doubt. Its path starts with a bond already parted, so its barrier may be only a later part's. In its lowest product a fragment is also bonded to a further atom of the surface, and other members may have missed such a form.", "r²SCAN+rVV10": -2.46, "HSE06-D3(BJ)": -2.77, "rev-vdW-DF2": -2.23, "RPBE": -0.51, "ωB97M-V": -2.51}, {"member": "NH₂N(CH₃)₂(g) → NH₂* + N(CH₃)₂*", "note": "Its own record lists a doubt.", "r²SCAN+rVV10": -2.19, "HSE06-D3(BJ)": -2.21, "rev-vdW-DF2": -2.0, "RPBE": -1.09}, {"member": "NH₃(g) → NH₂* + H*", "note": "Its own record lists a doubt. In its lowest product a fragment is also bonded to a further atom of the surface, and other members may have missed such a form.", "r²SCAN+rVV10": -2.19, "HSE06-D3(BJ)": -2.16, "rev-vdW-DF2": -2.03, "RPBE": -1.57, "ωB97M-V": -2.2}, {"member": "N₂H₄(g) → NH₂* + NH₂*", "note": "Its own record lists a doubt.", "r²SCAN+rVV10": -2.53, "HSE06-D3(BJ)": -2.46, "rev-vdW-DF2": -2.35, "RPBE": -1.72, "ωB97M-V": -2.54}, {"member": "N₂H₄(g) → N₂H₃* + H*", "r²SCAN+rVV10": -3.15, "HSE06-D3(BJ)": -3.13, "rev-vdW-DF2": -2.88, "RPBE": -2.16, "ωB97M-V": -3.18}, {"member": "PH₃(g) → PH₂* + H*", "r²SCAN+rVV10": -2.38, "HSE06-D3(BJ)": -2.54, "rev-vdW-DF2": -2.19, "RPBE": -1.76, "ωB97M-V": -2.42}, {"member": "SiH₂Cl₂(g) → SiH₂Cl* + Cl*", "note": "Its own record lists a doubt.", "r²SCAN+rVV10": -3.29, "HSE06-D3(BJ)": -3.55, "rev-vdW-DF2": -2.94, "RPBE": -1.92, "ωB97M-V": -3.44}, {"member": "SiH₄(g) → SiH₃* + H*", "r²SCAN+rVV10": -2.53, "HSE06-D3(BJ)": -2.66, "rev-vdW-DF2": -2.28, "RPBE": -1.61, "ωB97M-V": -2.6}, {"member": "Si₂H₆(g) → SiH₃* + SiH₃*", "r²SCAN+rVV10": -2.86, "HSE06-D3(BJ)": -3.08, "rev-vdW-DF2": -2.62, "RPBE": -1.67, "ωB97M-V": -3.0}, {"member": "Zn(C₂H₅)₂(g) → ZnC₂H₅* + C₂H₅*", "note": "In RPBE another of its products lies lower.", "r²SCAN+rVV10": -2.86, "HSE06-D3(BJ)": -2.97, "rev-vdW-DF2": -2.49, "RPBE": -1.31, "ωB97M-V": -2.89}], "agreement": {"margin": 0.03, "all methods but RPBE": {"on_each_member's_sign": {"agree": 19, "disagree": 0}, "on_each_pair's_order": {"agree": 147, "disagree": 12, "too_close_to_tell": 12}}, "all methods": {"on_each_member's_sign": {"agree": 19, "disagree": 0}, "on_each_pair's_order": {"agree": 96, "disagree": 65, "too_close_to_tell": 10}}, "HSE06-D3(BJ) against r²SCAN+rVV10": {"on_each_member's_sign": {"agree": 19, "disagree": 0}, "on_each_pair's_order": {"agree": 151, "disagree": 9, "too_close_to_tell": 11}, "mean_difference": -0.126, "mean_absolute_difference_as_percent_of_the_mean_size": 5.4, "mean_absolute_difference_in_changes_between_members_as_percent_of_their_mean_size": 27.6}, "rev-vdW-DF2 against r²SCAN+rVV10": {"on_each_member's_sign": {"agree": 19, "disagree": 0}, "on_each_pair's_order": {"agree": 156, "disagree": 2, "too_close_to_tell": 13}, "mean_difference": 0.251, "mean_absolute_difference_as_percent_of_the_mean_size": 9.5, "mean_absolute_difference_in_changes_between_members_as_percent_of_their_mean_size": 17.4}, "ωB97M-V against r²SCAN+rVV10": {"on_each_member's_sign": {"agree": 17, "disagree": 0}, "on_each_pair's_order": {"agree": 123, "disagree": 2, "too_close_to_tell": 11}, "mean_difference": -0.0735, "mean_absolute_difference_as_percent_of_the_mean_size": 2.8, "mean_absolute_difference_in_changes_between_members_as_percent_of_their_mean_size": 15.1}, "RPBE against r²SCAN+rVV10": {"on_each_member's_sign": {"agree": 19, "disagree": 0}, "on_each_pair's_order": {"agree": 105, "disagree": 52, "too_close_to_tell": 14}, "mean_difference": 1.13, "mean_absolute_difference_as_percent_of_the_mean_size": 42.8, "mean_absolute_difference_in_changes_between_members_as_percent_of_their_mean_size": 106.1}}}, {"quantity": "the adsorption energy, in eV", "methods_and_checks": ["Plane-wave PAW DFT on slabs in the DFT code, with no zero-point terms. A learned potential proposed the structures, r²SCAN+rVV10 converged them, and any other method is a single point on those. This sort of step missed our check against measurements. Against 3 measured activation energies of hydrides' and HCl's sticking on Si(001) and Ge(001), with zero-point terms added and the lowest of our mechanisms for each, r²SCAN+rVV10 was off by 0.33 eV on average (98% of their mean size), and too low in each. On the same structures the error was 0.26 eV (77%) in HSE06-D3(BJ), 0.21 eV (62%) in rev-vdW-DF2, 0.19 eV (57%) in RPBE. An apparent activation energy of sticking is only a rough measure of the saddle's energy from the gas. RPBE has no dispersion term, so can put a state that dispersion binds, as it does a large adsorbed molecule, far too high. The methods' agreement is therefore also counted without it."], "members": [{"member": "AlCl₃(g) → AlCl₂* + Cl*", "note": "Its own record lists a doubt. In its lowest product a fragment is also bonded to a further atom of the surface, and other members may have missed such a form. Its reaction energy is for the product in which AlCl₂ goes to the N atom and Cl to the Ga atom, and its other values are for a path on which AlCl₂ goes to the Ga atom and Cl to the N atom.", "r²SCAN+rVV10": -3.42, "HSE06-D3(BJ)": -3.7, "rev-vdW-DF2": -3.05, "RPBE": -2.01}, {"member": "AsH₃(g) → AsH₂* + H*", "note": "Its own record lists a doubt.", "r²SCAN+rVV10": -0.87, "HSE06-D3(BJ)": -1.01, "rev-vdW-DF2": -0.73, "RPBE": -0.25, "ωB97M-V": -0.86}, {"member": "B(C₂H₅)₃(g) → B(C₂H₅)₂* + C₂H₅*", "r²SCAN+rVV10": -1.64, "HSE06-D3(BJ)": -1.78, "rev-vdW-DF2": -1.42, "RPBE": 0.24, "ωB97M-V": -1.68}, {"member": "CBr₄(g) → CBr₃* + Br*", "note": "Its own record lists a doubt.", "r²SCAN+rVV10": -1.11, "HSE06-D3(BJ)": -1.24, "rev-vdW-DF2": -0.97, "RPBE": -0.04, "ωB97M-V": -0.99}, {"member": "C₃H₈(g) → CH(CH₃)₂* + H*", "r²SCAN+rVV10": -0.54, "HSE06-D3(BJ)": -0.58, "rev-vdW-DF2": -0.4, "RPBE": 0.29, "ωB97M-V": -0.59}, {"member": "Ga(CH₃)₃(g) → Ga(CH₃)₂* + CH₃*", "r²SCAN+rVV10": -1.67, "HSE06-D3(BJ)": -1.79, "rev-vdW-DF2": -1.35, "RPBE": -0.15, "ωB97M-V": -1.75}, {"member": "GaCl₃(g) → GaCl₂* + Cl*", "note": "Its own record lists a doubt.", "r²SCAN+rVV10": -3.25, "HSE06-D3(BJ)": -3.47, "rev-vdW-DF2": -2.85, "RPBE": -1.78, "ωB97M-V": -3.32}, {"member": "GeH₄(g) → GeH₃* + H*", "note": "Its reaction energy is for the product in which GeH₃ goes to the Ga atom and H to the N atom, and its other values are for a path on which GeH₃ goes to the N atom and H to the Ga atom.", "r²SCAN+rVV10": -0.47, "HSE06-D3(BJ)": -0.54, "rev-vdW-DF2": -0.39, "RPBE": 0.08, "ωB97M-V": -0.46}, {"member": "In(CH₃)₃(g) → In(CH₃)₂* + CH₃*", "note": "In its lowest product a fragment is also bonded to a further atom of the surface, and other members may have missed such a form.", "r²SCAN+rVV10": -1.82, "HSE06-D3(BJ)": -1.93, "rev-vdW-DF2": -1.48, "RPBE": -0.26, "ωB97M-V": -1.87}, {"member": "NH₂N(CH₃)₂(g) → NH₂* + N(CH₃)₂*", "note": "Its own record lists a doubt.", "r²SCAN+rVV10": -2.32, "HSE06-D3(BJ)": -2.29, "rev-vdW-DF2": -2.1, "RPBE": -1.05}, {"member": "NH₃(g) → NH₂* + H*", "note": "Its own record lists a doubt. In its lowest product a fragment is also bonded to a further atom of the surface, and other members may have missed such a form.", "r²SCAN+rVV10": -1.67, "HSE06-D3(BJ)": -1.64, "rev-vdW-DF2": -1.51, "RPBE": -1.04, "ωB97M-V": -1.62}, {"member": "N₂H₄(g) → NH₂* + NH₂*", "note": "Its own record lists a doubt.", "r²SCAN+rVV10": -2.18, "HSE06-D3(BJ)": -2.11, "rev-vdW-DF2": -2.01, "RPBE": -1.23, "ωB97M-V": -2.11}, {"member": "N₂H₄(g) → N₂H₃* + H*", "r²SCAN+rVV10": -2.18, "HSE06-D3(BJ)": -2.11, "rev-vdW-DF2": -2.01, "RPBE": -1.23, "ωB97M-V": -2.11}, {"member": "PH₃(g) → PH₂* + H*", "r²SCAN+rVV10": -1.04, "HSE06-D3(BJ)": -1.13, "rev-vdW-DF2": -0.92, "RPBE": -0.42, "ωB97M-V": -0.99}, {"member": "SiH₄(g) → SiH₃* + H*", "r²SCAN+rVV10": -0.49, "HSE06-D3(BJ)": -0.57, "rev-vdW-DF2": -0.41, "RPBE": 0.05, "ωB97M-V": -0.49}], "agreement": {"margin": 0.03, "all methods but RPBE": {"on_each_member's_sign": {"agree": 15, "disagree": 0}, "on_each_pair's_order": {"agree": 96, "disagree": 3, "too_close_to_tell": 6}}, "all methods": {"on_each_member's_sign": {"agree": 11, "disagree": 4}, "on_each_pair's_order": {"agree": 83, "disagree": 18, "too_close_to_tell": 4}}, "HSE06-D3(BJ) against r²SCAN+rVV10": {"on_each_member's_sign": {"agree": 15, "disagree": 0}, "on_each_pair's_order": {"agree": 99, "disagree": 0, "too_close_to_tell": 6}, "mean_difference": -0.0813, "mean_absolute_difference_as_percent_of_the_mean_size": 6.6, "mean_absolute_difference_in_changes_between_members_as_percent_of_their_mean_size": 10.9}, "rev-vdW-DF2 against r²SCAN+rVV10": {"on_each_member's_sign": {"agree": 15, "disagree": 0}, "on_each_pair's_order": {"agree": 97, "disagree": 0, "too_close_to_tell": 8}, "mean_difference": 0.205, "mean_absolute_difference_as_percent_of_the_mean_size": 12.4, "mean_absolute_difference_in_changes_between_members_as_percent_of_their_mean_size": 11.0}, "ωB97M-V against r²SCAN+rVV10": {"on_each_member's_sign": {"agree": 13, "disagree": 0}, "on_each_pair's_order": {"agree": 72, "disagree": 0, "too_close_to_tell": 6}, "mean_difference": 0.00692, "mean_absolute_difference_as_percent_of_the_mean_size": 3.5, "mean_absolute_difference_in_changes_between_members_as_percent_of_their_mean_size": 7.9}, "RPBE against r²SCAN+rVV10": {"on_each_member's_sign": {"agree": 11, "disagree": 4}, "on_each_pair's_order": {"agree": 83, "disagree": 15, "too_close_to_tell": 7}, "mean_difference": 1.06, "mean_absolute_difference_as_percent_of_the_mean_size": 64.3, "mean_absolute_difference_in_changes_between_members_as_percent_of_their_mean_size": 47.5}}}]}